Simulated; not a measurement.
{"film": "amorphous La₂Si₂O₇", "guest": "Ag", "charge": "0", "method": "Plane-wave PAW DFT in our DFT code, at Γ, in fixed periodic cells with one added atom of the guest. Many starts were proposed by a learned potential, and r²SCAN found every structure here, with a cutoff of 330 eV, coarse grids and a held total spin. Energies are single points at those structures, with a free spin and the program's search for lower electronic states, in r²SCAN, r²SCAN+rVV10 and PBEsol at 570 eV, and in HSE06 and DD-PBE0 at 510 eV. (The cutoffs are smooth, and the program's warnings quote their upper ends, 10% higher.) Another method may prefer another site, spin or path than r²SCAN's. DD-PBE0 is PBE0 with 1/ε∞ of exact exchange, here 0.31. A full shell with a wide gap was tested for a magnetic state only in r²SCAN. There is no spin–orbit coupling, and no thermal or zero-point term. A cell's highest filled and lowest empty Kohn–Sham levels are given where they lie at the guest, shifted for its images, which can put them outside the gap.", "cells": "The film is modelled by 6 periodic cells, with no surface, which were chosen from 8 for a low energy, a wide gap and few dangling bonds. First the learned potential PET-MAD-S 1.6 quenched them from the melt at a median rate of about 70 K/ps, with springs to keep hot anions from pairing. r²SCAN, in an earlier build of our DFT code, then aged each by keeping whichever of over 100 local disturbances lowered it, and r²SCAN+rVV10 relaxed it to zero stress. This record uses 2 of them.", "check_against_measurements": "This film and charge haven't been checked. In the method's main check, which it missed, singly charged ions' barriers in SiO₂ and As₂Se₃ were about a quarter too low. Six looser comparisons were from 56% too low to 31% too high, and four disputed or doubtful measurements were missed by factors of 2 to 9.", "known_errors": "Cells' barriers scatter by a median 21% of their mean. A missed chain leaves a barrier too high, and a missed site too low. Searched twice as hard from another seed, 11 barriers under 2.8 eV moved by a mean of 7% (37% at worst). Higher ones are usually too high: 11 moved by a mean of 12% (39% at worst), mostly downwards. The RPA, at r²SCAN's structures, differed from 113 full shells' barriers by a mean of 4%, and VASP's r²SCAN from 14 barriers by 1%. In cells four times as large, 9 barriers at charge +1 moved by a mean of 1.4%, and 3 other saddles weren't found again. Real films have rarer and deeper traps, and other defects, than a few small cells do.", "film_alone": {"atoms_in_a_cell": {"La": 20, "O": 70, "Si": 20}, "density_g_per_cm3": 4.71, "r²SCAN_permittivity_at_Γ_as_a_median_of_three_cells": {"static": 13.55, "optical": 3.24}, "gap_at_Γ_eV": {"r²SCAN": 4.78, "r²SCAN+rVV10": 4.72, "PBEsol": 4.19, "HSE06": 6.01, "DD-PBE0": 7.32}}, "definitions": "A cell's barrier is the highest top on the lowest chain of hops found that takes the guest from its lowest site to a site at least 10 Å away, and counts from the lowest site. The search, in r²SCAN, pulled the guest from the low sites in many directions, ran elastic bands between some of them, converged the saddles that mattered, and relaxed to both sides of each. The other methods were run only at the first site and r²SCAN's one or two highest tops, so they can miss their own highest. It's that atom's own barrier, with no field and no other defect. The charge is the whole cell's, and the barrier has no correction for its images. The film's strain energy is that of its atoms as they stand, with the guest taken away, over the untouched film. Its lasting change compares the last site with the first, each emptied and relaxed. Two of the film's atoms count as bonded up to 0.33 Å over their covalent radii's sum, unless both are Si, Ge, B or P and they share two or more N, O or C neighbours. A bond is listed as broken or made only if their distance also changes by over 0.5 Å, and a metal's contacts with metals, Si or Ge aren't listed.", "this_charge's_mean_energy_over_the_stablest_at_mid-gap_eV": {"r²SCAN": 1.51, "HSE06": 1.75}, "mean_barrier_eV": {"r²SCAN": 1.83, "r²SCAN+rVV10": 1.81, "PBEsol": 1.57, "HSE06": 1.89, "DD-PBE0": 1.92}, "methods_spread_percent_of_r²SCAN's": 19, "methods_agree_on_the_cells'_order": true, "rates": {"about": "log₁₀ of the rate a second of such a move, from each method's mean barrier, with an assumed prefactor of 10¹³ a second, no field, and the film and the charge unchanged. An error of 0.2 eV is 1.5 powers of ten at 400 °C.", "100 °C": {"r²SCAN": -11.7, "r²SCAN+rVV10": -11.4, "PBEsol": -8.2, "HSE06": -12.5, "DD-PBE0": -12.9, "r²SCAN's_slowest_and_fastest_cells": [-13.4, -9.9]}, "400 °C": {"r²SCAN": -0.7, "r²SCAN+rVV10": -0.6, "PBEsol": 1.2, "HSE06": -1.2, "DD-PBE0": -1.4, "r²SCAN's_slowest_and_fastest_cells": [-1.6, 0.3]}}, "by_cell": {"cell 1": {"search": "172 pulls and 6 bands met 70 sites and 16 converged saddles, in 7,347 force calls, of which the last 3,872 gained little or nothing.", "barrier_eV": {"r²SCAN": 1.69, "r²SCAN+rVV10": 1.68, "PBEsol": 1.57, "HSE06": 1.82, "DD-PBE0": 1.89}, "r²SCAN": {"lowest_site": {"film's_bonds_changed": "none", "neighbours_Å": "O 2.36, O 2.47, O 2.65, La 3.18", "guest's_Bader_charge_e": 0.17, "cell's_moment_μB": 1.0, "guest's_Hirshfeld_moment_μB": 0.39, "highest_filled_level": {"over_the_film's_valence_edge_eV": 3.21, "share_on_the_guest": 0.44}, "lowest_empty_level": {"over_the_film's_valence_edge_eV": 4.11, "share_on_the_guest": 0.38}, "film's_strain_energy_eV": 0.27, "atoms_within_3.6_Å_of_the_guest_xyz": "O -0.44 2.19 0.77; O 1.29 -1.62 1.36; O -2.59 0.32 0.43; O 1.92 1.26 1.82; O -0.83 -2.88 0.26; O 0.08 1.61 -2.62; O 1.45 -0.74 -2.67; La -0.64 -2.02 -2.37; Si 0.27 -2.92 1.43; La 1.73 2.84 -0.23; Si -3.21 0.08 -1.04; O -2.49 1.32 -1.87; Si 1.45 0.82 -3.09; La -0.10 1.54 3.17; O -2.84 -1.42 -1.55; La 2.89 -2.06 -0.39"}, "highest_top": {"distance_from_the_lowest_site_Å": 5.8, "film's_bonds_changed_since_then": {"broken": {"La–O": 12}, "made": {"La–O": 12}}, "neighbours_Å": "O 2.41, O 2.46, O 2.52, La 2.98, La 2.99", "guest's_Bader_charge_e": 0.14, "cell's_moment_μB": 1.0, "guest's_Hirshfeld_moment_μB": 0.37, "highest_filled_level": {"over_the_film's_valence_edge_eV": 3.02, "share_on_the_guest": 0.42}, "lowest_empty_level": {"over_the_film's_valence_edge_eV": 3.85, "share_on_the_guest": 0.38}, "film's_strain_energy_eV": 1.25, "atoms_within_3.6_Å_of_the_guest_xyz": "O 1.44 -0.69 1.80; O 0.52 -0.21 -2.40; O -0.97 -1.91 1.33; Si 0.88 1.40 -2.25; O -2.82 -0.36 0.17; O 1.96 1.76 -1.13; Si 0.50 -1.99 2.05; O -0.60 2.08 -2.00; La 1.51 1.84 1.80; La -1.90 -0.03 -2.31; Si -2.48 -1.23 1.47; O -0.52 1.60 3.11"}, "hops": [{"top_eV": 0.85, "neighbours_at_the_top_Å": "O 2.46, Si 2.64, O 2.69, Si 2.75, La 2.96", "next_site_eV": 0.29, "neighbours_there_Å": "O 2.49, O 2.51, O 2.55, O 2.55, La 3.13", "guest_moves_Å": 3.9, "film's_largest_move_Å": 0.6}, {"top_eV": 0.87, "neighbours_at_the_top_Å": "O 2.35, O 2.57, O 2.58, O 2.66", "next_site_eV": 0.63, "neighbours_there_Å": "O 2.33, O 2.56, O 2.66, La 3.09, La 3.56", "guest_moves_Å": 2.4, "film's_largest_move_Å": 1.9, "lesser_sites_passed": 3}, {"top_eV": 1.69, "neighbours_at_the_top_Å": "O 2.41, O 2.46, O 2.52, La 2.98, La 2.99", "next_site_eV": 0.9, "neighbours_there_Å": "O 2.38, O 2.39, O 2.48, La 3.04, La 3.12, La 3.13", "guest_moves_Å": 4.3, "film's_largest_move_Å": 1.4, "lesser_sites_passed": 1}, {"top_eV": 1.6, "neighbours_at_the_top_Å": "O 2.32, O 2.42, O 2.42", "next_site_eV": 1.18, "neighbours_there_Å": "O 2.45, O 2.54, O 2.55, O 2.57, La 3.11, La 3.16", "guest_moves_Å": 2.6, "film's_largest_move_Å": 1.5, "lesser_sites_passed": 1}, {"top_eV": 1.48, "top_is": "a site with next to no barrier beside it", "neighbours_at_the_top_Å": "O 2.26, O 2.48, O 2.59, O 2.65, La 2.97", "next_site_eV": 1.48, "neighbours_there_Å": "O 2.26, O 2.48, O 2.59, O 2.65, La 2.97", "guest_moves_Å": 1.0, "film's_largest_move_Å": 0.9}], "film's_bonds_changed_at_the_end": {"broken": {"La–O": 10}, "made": {"La–O": 6}}, "lasting_change_in_the_film_eV": 0.36}}, "cell 2": {"search": "127 pulls and 6 bands met 72 sites and 10 converged saddles, in 5,723 force calls, of which the last 4,143 gained little or nothing.", "barrier_eV": {"r²SCAN": 1.96, "r²SCAN+rVV10": 1.95, "PBEsol": 1.58, "HSE06": 1.95, "DD-PBE0": 1.94}, "r²SCAN": {"lowest_site": {"film's_bonds_changed": {"broken": {"La–O": 9}, "made": {"La–O": 8}}, "neighbours_Å": "O 2.34, O 2.57, La 3.20, La 3.49", "guest's_Bader_charge_e": 0.1, "cell's_moment_μB": 1.0, "guest's_Hirshfeld_moment_μB": 0.45, "highest_filled_level": {"over_the_film's_valence_edge_eV": 2.16, "share_on_the_guest": 0.5}, "lowest_empty_level": {"over_the_film's_valence_edge_eV": 3.15, "share_on_the_guest": 0.48}, "film's_strain_energy_eV": 0.22, "atoms_within_3.6_Å_of_the_guest_xyz": "O -1.98 0.68 -1.05; O 0.17 -0.38 -2.54; O -2.72 -1.30 0.44; O -0.34 -0.85 2.94; La 1.99 0.14 2.50; O -0.57 2.83 -1.43; La 1.20 -2.43 -1.77; O -0.61 1.80 2.63; O 2.97 1.19 -0.62; Si -2.06 2.32 -1.11; Si -3.23 -0.33 -0.72; O 3.13 -1.18 0.75; O 1.69 2.52 1.62; La 1.43 1.89 -2.49; La -2.46 0.25 2.46"}, "highest_top": {"distance_from_the_lowest_site_Å": 8.0, "film's_bonds_changed_since_then": {"broken": {"La–O": 15}, "made": {"La–O": 14}}, "neighbours_Å": "O 2.22, O 2.31, O 2.33, La 2.87, La 2.93", "guest's_Bader_charge_e": 0.22, "cell's_moment_μB": 1.0, "guest's_Hirshfeld_moment_μB": 0.28, "highest_filled_level": {"over_the_film's_valence_edge_eV": 3.42, "share_on_the_guest": 0.34}, "film's_strain_energy_eV": 1.6, "atoms_within_3.6_Å_of_the_guest_xyz": "O -0.79 1.85 -0.93; O 0.88 -2.11 0.33; O 2.29 0.20 0.38; O -0.66 -0.18 -2.66; O -2.45 -1.24 -0.01; Si 2.38 -1.44 0.33; La -0.58 -1.50 2.37; La -2.64 1.13 0.58; Si -0.85 1.44 -2.48; La 1.80 2.43 -0.95"}, "hops": [{"top_eV": 1.7, "top_is": "the highest point of a pull or a band, as no saddle converged", "neighbours_at_the_top_Å": "O 2.21, O 2.23, O 2.57, O 2.65", "next_site_eV": 0.12, "neighbours_there_Å": "O 2.26, O 2.66, La 3.08, La 3.22", "guest_moves_Å": 4.4, "film's_largest_move_Å": 2.0, "lesser_sites_passed": 2}, {"top_eV": 1.36, "neighbours_at_the_top_Å": "O 2.15, O 2.32, O 2.51, La 2.93", "next_site_eV": 1.14, "neighbours_there_Å": "O 2.17, O 2.26, O 2.40, O 2.41, O 2.68", "guest_moves_Å": 4.6, "film's_largest_move_Å": 1.0, "lesser_sites_passed": 2}, {"top_eV": 1.96, "neighbours_at_the_top_Å": "O 2.22, O 2.31, O 2.33, La 2.87, La 2.93", "next_site_eV": 1.57, "neighbours_there_Å": "O 2.26, O 2.31, O 2.48, O 2.63, La 2.85, La 2.94, La 2.96", "guest_moves_Å": 3.1, "film's_largest_move_Å": 0.7}, {"top_eV": 1.72, "neighbours_at_the_top_Å": "O 2.40, Si 2.58, O 2.60, La 2.85, La 2.96, La 3.01", "next_site_eV": 1.24, "neighbours_there_Å": "O 2.30, O 2.37, O 2.53, O 2.69, La 2.92, La 3.24", "guest_moves_Å": 2.1, "film's_largest_move_Å": 0.7}], "film's_bonds_changed_at_the_end": {"broken": {"La–O": 13}, "made": {"La–O": 13}}, "lasting_change_in_the_film_eV": 0.35}}}, "run_times": ["further relaxations at one charge, in r²SCAN at the searches' cutoff, in our DFT code, 2 runs (111 atoms): 109 to 142 s each on one H100.", "a stretch of the search for hops, in r²SCAN at the searches' cutoff, in our DFT code, 2 runs (111 atoms): 1,268 to 1,569 s each on one H100.", "single points in r²SCAN, with the search for lower states, in our DFT code, 8 runs (110 to 111 atoms): 140 to 900 s each on 8 vCPUs (AMD EPYC 9755).", "single points in r²SCAN, then r²SCAN+rVV10, then PBEsol, with the search for lower states, in our DFT code, 5 runs (111 atoms): 237 to 552 s each on 8 vCPUs (AMD EPYC 9755).", "single points in HSE06, then DD-PBE0, with the search for lower states, in our DFT code, 4 runs (111 atoms): 34 to 54 s each on one H100.", "relaxations of the film with the guest taken out, in r²SCAN at the searches' cutoff, in our DFT code, 2 runs (110 atoms): 421 s each on 4 vCPUs (AMD EPYC 9755).", "bands that could complete a lower chain, in r²SCAN at the searches' cutoff, in our DFT code (111 atoms): 50 s on one H100.", "single points in HSE06, then DD-PBE0, with the search for lower states, in our DFT code (111 atoms): 716 s on 16 vCPUs (AMD EPYC 9755)."]}